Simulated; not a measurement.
{"film": "Mo", "face": "Mo(110)", "precursor": "MoCp(CO)2(NO)", "co_reactants": ["(CH3)3CNH2"], "abbreviations": {"CpH": "cyclopentadiene, C5H6", "Cp": "cyclopentadienyl, C5H5"}, "about": "A calculated cycle of thermal atomic layer deposition (ALD), in growth on one face of the film itself, so it says nothing of nucleation on another material. Its values are calculated, and use a measurement only where they say so. The precursor and the process may never have been tried, and volatility wasn't calculated. * marks an adsorbed species, (g) a gas and (s) a solid. Formulas show which atoms are joined, and no multiple bonds.", "caveat": "In rev-vdW-DF2's tests of this slab with Cl, CO and an adatom, a finer k-mesh than the energies' moved an energy of adsorption by up to 0.03 eV (1.5%), a wider cell (where the site was the same) by 0.02 eV (0.8%), and more held layers by 0.02 eV (0.9%), where the percentages are of those energies' mean size. ", "series": ["Thermal ALD on Mo(110) with (CH3)3CNH2, in which the metal's precursor changes", "Thermal ALD on Mo(110) from MoCp(CO)2(NO), in which the co-reactant changes", "Thermal ALD from MoCp(CO)2(NO) and (CH3)3CNH2, in which the film or its face changes"], "conditions": "MoCp(CO)2(NO) at 10 Pa for 2 s, then (CH3)3CNH2 at 100 Pa for 10 s, each followed by 5 s in vacuum.", "method": {"slab": "The slab was cut from the crystal at rev-vdW-DF2's lattice (a = 3.149 Å), and is 6.7 Å thick, with its lowest 50% of atoms held.", "dft": "Plane-wave PAW DFT in our DFT code. Each adsorbed fragment and each step was calculated alone on a slab about 11 to 14 Å wide. Learned potentials proposed poses and paths, and rev-vdW-DF2 gave the structures and the adsorbates' harmonic vibrations. r²SCAN+rVV10, optB88-vdW and RPBE are single points on those. optB88-vdW is close kin to rev-vdW-DF2, so their agreement shows little. RPBE has no dispersion, and can leave a molecule unbound on those structures, which acts as a false barrier to its landing, so its kinetics means little for bulky precursors.", "network": "The steps were listed by rule: the loss of each ligand, the scissions of small fragments, chosen transfers of H and of ligands, and the ways to volatile products. A step outside that list may be faster. A metal complex or silane that any of our cycles doses is taken only in the pose in which it lands, even where a step makes it on the face. Some have a form that is lower by 0.2 to about 2 eV, so such a step can be far too slow. A larger ligand breaks down only by the one or two routes that a rough search with the learned potential PET-MAD found easiest, and takes H in one order. That choice matters: for one Ru precursor, adding other cycles' carbon fragments cut the growth 7 to 600 times, and the precursor's own deposition thousands of times.", "rates": "Harmonic transition-state theory, on the adsorbates' own modes less a saddle's lowest, with those under 50 cm⁻¹ raised to that, and ideal gases with their full entropy. There's no tunnelling, and equivalent paths count once. Diffusion and a molecule's landing in its adsorbed state are assumed to have no barrier. An atom joins or leaves a solid, with no barrier, as a bare adatom. On a flat face a lone one usually lies well above the solid, so the last ligand may leave more easily at a real step or island. A metal atom can also do so with one of the face's O, as at a kink, and in a further run with one halogen. Either can give etching, which may or may not be real. Where DFT's layers of a compound film's own elements, or of Al or Zn, gather into islands, atoms also pass straight between those and the solids, which can speed etching as well as growth, though a step's values are a lone adatom's. Other atoms first have to leave theirs.", "simulation": "Our own mean-field rate equations, with 15 sites a nm² and nothing fitted to measurements, ran from the clean face for up to 100 cycles. Residues can go on building up for thousands, so even a growth that isn't marked as still changing may later fall, or stop. By-products never return, one with a metal, Si or B but no C or H leaves no faster than its vapour pressure in that functional allows (where it isn't also a reactant, and the calculated solids and 100 Pa of O2 can make it up; RPBE's is often many powers of ten above the others', and can give false etching), and the face keeps its structure. In a cycle, residues stay on top and block the face, and a solid that their chemical potentials favour is only noted. The precursor was also run by itself, on the steps that all its cycles on this face share, and once more with its metal's carbides, nitrides, oxides and phosphides free to grow and one atomic layer of the film within reach. Any carbon of its own can also become graphite, with no barrier, in a third such run, and in no other. In those three its own O, and its N except on a nitride, are crowded as its other fragments are. No other solid has a surface of its own, so the model can miss the growth of an oxide that ends a real window. The cycles ended sooner only where they repeated exactly, or were very slow to integrate. Any others are marked as still changing if their deposit varied by over 5% plus 0.005 atoms a nm² in the last 30, unless they swing. A swing's mean can depend on the time steps. Bare foreign adatoms that are under 1e-20 a site name no solid, unless the face also holds islands of them, or bare carbon chains.", "crowding": "A fragment's binding weakens as in DFT's layers of it, or of one with the same two or more atoms other than H, and steeply beyond the densest, which a small cell can make too sharp for a large ligand. Any other, and NH3, is raised by the layer's spreading pressure times its van der Waals footprint, and if it's volatile by at most its binding. Any attraction in DFT's layers is left out, unless single atoms gather into islands. A gas with a calculated vapour pressure counts as volatile above 1e-4 Pa, a sharp switch that can itself start or stop the growth. Only this cycle's own layers lend their curves, so another cycle on this face may crowd the same fragment differently. A molecule that may lie on top of the layer takes almost no room, so one that evaporates slowly can pile up past a layer. A metal complex's saddle is raised as its reactants are, and any other by the mean of its two sides. There are no hydrogen bonds between unlike species, so NH3 and H2O are hindered too much. In 5678 of our rev-vdW-DF2 calculations of a fragment or a saddle in a layer of another, made after this rule was chosen, the mean rise was 0.52 eV, and 0.80 eV by this rule, whose mean error was 0.50 eV (77% of the rises' mean size). 40% of those layers were of O, CO, Cl or F, and 75% on pure metals. A full layer can jam, since a step's products need their whole size in it, which can give a false lack of growth. Growth can be very sensitive to those sizes: making one residue 7% smaller cut one cycle's a hundredfold, and giving fragments that differ only in H their own sizes, in place of one, moved some onsets by over 200 K, in several functionals alike. The model also assumes that H crowds only H, that bare metal atoms crowd only each other, that a co-reactant's own O, N, halogen, Si, B, Al or Zn species crowd only each other (but for O beside a halide or oxide precursor), and that all the rest crowd each other. In DFT's layers those groups do crowd each other. The assumption stands in for a real layer's defects and for reactions on top of it, so the groups' amounts can add up to more than a real face holds. One further run has a single group. Where a layer was calculated in two cells, and its lone fragment binds more strongly in the wider one than in the narrower, that gain is left out, as is any smaller repulsion."}, "checks_against_measurements": ["This model missed our pass mark against published processes (70% of each outcome right, and temperatures within 50 K, better than guessing their median and 75% in order). So did an earlier version, whose cases guided its changes. It ran at its own doses, on flat faces, and is fitted to no case, but wasn't built blind to any. Growth counted, self-limited or not, at any temperature that the paper tried, unless one foreign solid stayed favoured. The figures are rev-vdW-DF2's. Its new cases are too few for a pass. Of 6 processes that grew the metal, it grew it in 3, but all of those are just old cases with one more dose. In 6 that grew an oxide or a nitride, it grew no metal, but nothing else either. For 7 precursors, its temperatures of decomposition were a mean 219 K from the published ones (42% of the absolute temperature; +162 K with its sign), or 120 K (23%; +40 K) if their carbon can become graphite, against 85 K for guessing their median. Many of the published ones are only upper bounds, and one is disputed. On the old cases, which are no test of the changes, it grew the metal in 19 of the 24 that did (RPBE in 4, and rev-vdW-DF2 in 2 if every adsorbate crowds every other), and wrongly in 3 of the 11 that didn't. It was off by 78 K (16%; +58 K) in 18 lowest reported temperatures of growth, against 47 K for guessing, and by 267 K (50%; +255 K) in 8 of decomposition, or 126 K (24%; +37 K) with graphite, against 86 K. Temperatures outside 50 to 650 °C count as those ends, and without graphite 9 of the 15 precursors didn't decompose below 650 °C. Most of the processes that grew the metal burn the ligands of Ru, Rh or Ir, and none confirms the model's growth from a chloride, or of a silicide or an aluminide.", "Against the tabulated enthalpies of 26 whole reactions of 12 precursors (halides, carbonyls and RuO₄), for each molecule of precursor, the mean absolute error was 1.57 eV (47% of the mean size) in rev-vdW-DF2, 1.59 (47%) in r²SCAN+rVV10, 1.94 (57%) in optB88-vdW and 1.76 (52%) in RPBE. Every one was too far uphill in every method, so the methods' spread doesn't show this error. VASP repeated three of them in all but RPBE, and was a further 0.05 to 0.36 eV uphill (2% to 13% of the error). In rev-vdW-DF2, 93 differences between them of over 0.3 eV (5.1 on average) were 15% off, and 95% had the right sign. So rev-vdW-DF2 missed our pass mark (0.5 eV and 15%). For 3 that burn two precursors' ligands, the mean absolute error was 5.53 eV (8.9% of the mean size) in rev-vdW-DF2, 4.46 (7.1%) in r²SCAN+rVV10, 5.67 (9.1%) in optB88-vdW and 4.88 (7.8%) in RPBE. So rev-vdW-DF2 missed our pass mark (the same).", "Against 15 barriers of small molecules on Ru, Rh, Ir and NiAl, derived from measurements (three are those of functionals that match molecular beams, one of them RPBE), the mean absolute error was 0.41 eV (46% of the mean size) in rev-vdW-DF2, 0.50 (55%) in r²SCAN+rVV10, 0.35 (39%) in optB88-vdW and 0.16 (18%) in RPBE. On average rev-vdW-DF2 put the 7 from the gas 0.56 eV (77%) too low, the 5 splittings on the surface 0.29 eV (31%) too low and the 3 recombinations 0.28 eV (22%) too high. In rev-vdW-DF2, 29 differences between them of over 0.2 eV (0.87 on average) were 58% off, and 86% had the right sign. So rev-vdW-DF2 missed our pass mark (0.2 eV and 25%, with differences under 50% off and 85% right in sign). RPBE met it. Trends between faces are barely tested. No measured case had a halogen, a precursor or a large ligand, or was on Mo or a silicide.", "Against 9 binding energies of H, O and small molecules on Ru, Rh and Ir, derived from measurements, the mean absolute error was 0.33 eV (29% of the mean size) in rev-vdW-DF2, 0.49 (43%) in r²SCAN+rVV10, 0.33 (29%) in optB88-vdW and 0.29 (25%) in RPBE. In rev-vdW-DF2, all of them were too strong. RPBE's error is mostly that of NH₃ and two alkanes, which it binds too weakly or not at all. In rev-vdW-DF2, 7 differences between them of over 0.2 eV (0.61 on average) were 25% off, and 100% had the right sign. So rev-vdW-DF2 missed our pass mark (0.2 eV and 25%, with differences under 50% off and 85% right in sign). Trends between faces are barely tested. No measured case had a halogen, a precursor or a large ligand, or was on Mo or a compound."], "this_network": {"fragments": 125, "steps": {"with a saddle": 188, "with no saddle on their lowest proposed path": 4, "with an estimated top": 8}, "layers": 18}, "how_steps_are_given": "Each functional's list is the reaction energy and the barrier (electronic, in eV), and log10 of the rate constant per second at 200, 300 and 400 °C. All are for the bare face, and count from reactants that lie apart, so crowding changes them. A rate is the constant times each reactant's coverage, and a landing's is for one site at its dose's pressure. The bonds and the prefactor are rev-vdW-DF2's, and the prefactor goes with the electronic barrier at 300 °C. The lists of fastest steps rank only scissions, chosen transfers and desorption, and not additions or most other reverse steps, which may be faster.", "cycle": {"simulation": "rev-vdW-DF2's at 400 °C", "outcome": "no growth of Mo, with solid C favoured", "route": "A closed route for one unit of film, which doesn't run at any useful rate. It's pieced together from the commonest steps in any of that simulation's cycles, with a preference for taking up a co-reactant and for ordinary by-products.", "net": {"reaction": "MoCp(CO)2(NO)(g) + 1/6 (CH3)3CNH2(g) → Mo(s) + 1/6 CH3C(CH2)CH3(g) + 11/8 CH2CHCCH(g) + 3/2 CO2(g) + 7/12 N2(g)", "electronic energy, and free energy at 200, 300 and 400 °C with each gas at 1 bar, in eV": {"rev-vdW-DF2": [1.79, -0.23, -0.62, -1.0], "r²SCAN+rVV10": [1.83, -0.19, -0.58, -0.96], "optB88-vdW": [1.75, -0.27, -0.66, -1.05], "RPBE": [1.32, -0.69, -1.08, -1.47]}, "agreement": "The functionals agree on the sign at 300 °C, where they differ by up to 0.50 eV, or 68% of its mean size.", "by_other_methods": {"about": "Enthalpy at 298 K, partly from measurement. The gases and the solid's free atoms are in each method, in Gaussians, with rev-vdW-DF2's vibrations. The atoms condense by their elements' measured enthalpies of sublimation (CRC Handbook, 2000), and a compound forms from its elements in rev-vdW-DF2. It has no spin–orbit coupling, whose lowering of a heavy atom would put deposition further downhill. No rate or simulation uses it. Against the tabulated enthalpies of 12 reductions of gaseous halides and oxides by H₂, the mean absolute error was 0.46 eV (20% of the mean size) in ωB97M-V, 0.55 (23%) in ωB97M(2) and 0.35 (15%) in CCSD(T). So ωB97M-V missed our pass mark (0.5 eV and 15%). On the 26 reactions by which the slabs' methods were checked, the mean absolute error was 0.72 eV (21% of the mean size) in ωB97M-V, 0.85 (25%) in ωB97M(2) and 0.32 (9.4%) in CCSD(T). On the 3 that burn ligands, the mean absolute error was 1.68 eV (2.7% of the mean size) in ωB97M-V, 1.68 (2.7%) in ωB97M(2) and 0.32 (2.1%) in CCSD(T) (on the 1 that gave a value). No scored case had Rh or Ir.", "enthalpy_at_25_°C_eV": {"CCSD(T)": 0.48, "ωB97M-V": -0.15, "ωB97M(2)": 0.91}}}, "doses": [{"dose": "MoCp(CO)2(NO)", "sum": "MoCp(CO)2(NO)(g) + 1/2 H* → Mo(s) + 11/8 CH2CHCCH(g) + 3/2 CO2(g) + N*", "steps": [{"step": "MoCp(CO)2(NO)(g) → MoCp(CO)2(NO)*", "rev-vdW-DF2": [-6.14, 0.0, 3.7, 3.7, 3.6], "r²SCAN+rVV10": [-6.77, 0.0, 3.7, 3.7, 3.6], "optB88-vdW": [-5.96, 0.0, 3.7, 3.7, 3.6], "RPBE": [-3.51, 0.0, 3.7, 3.7, 3.6]}, {"step": "MoCp(CO)2(NO)* → MoCpN(CO)2* + O*, with no saddle by assumption", "note": "Many starts of MoCp(CO)2(NO)* fell apart as they relaxed on the learned potential PET-MAD, so the simulation lets it split and rejoin with no saddle, beside any path that has one. DFT didn't test that.", "reaction_energy_eV": {"rev-vdW-DF2": -3.84, "r²SCAN+rVV10": -4.08, "optB88-vdW": -3.86, "RPBE": -3.71}}, {"step": "MoCpN(CO)2* → MoCpN(CO)* + CO*", "rev-vdW-DF2": [0.58, 1.05, 2.3, 4.2, 5.6], "r²SCAN+rVV10": [0.51, 1.08, 2.0, 4.0, 5.4], "optB88-vdW": [0.52, 1.01, 2.7, 4.6, 5.9], "RPBE": [0.33, 0.98, 3.0, 4.9, 6.1], "bonds_at_the_saddle": "Mo–C 2.70 Å", "log10_prefactor": 13.5}, {"step": "MoCpN(CO)* → MoCpN* + CO*", "rev-vdW-DF2": [0.7, 0.82, 4.5, 6.0, 7.1], "r²SCAN+rVV10": [0.72, 0.92, 3.4, 5.2, 6.4], "optB88-vdW": [0.74, 0.75, 5.2, 6.7, 7.7], "RPBE": [0.97, 0.97, 4.1, 5.8, 7.0], "bonds_at_the_saddle": "Mo–C 2.83 Å", "log10_prefactor": 13.2}, {"step": "MoCpN* → MoN* + (Cp)*", "rev-vdW-DF2": [0.29, 0.82, 3.9, 5.4, 6.5], "r²SCAN+rVV10": [0.32, 0.87, 3.4, 5.0, 6.2], "optB88-vdW": [0.32, 0.86, 3.5, 5.1, 6.3], "RPBE": [0.32, 0.91, 2.9, 4.6, 5.9], "bonds_at_the_saddle": "Mo–C 3.71 Å", "log10_prefactor": 12.6}, {"step": "(Cp)* → CHCHCHCHCH*", "rev-vdW-DF2": [-0.53, 0.63, 6.7, 7.8, 8.6], "r²SCAN+rVV10": [-0.61, 0.65, 6.6, 7.7, 8.5], "optB88-vdW": [-0.52, 0.66, 6.4, 7.6, 8.4], "RPBE": [-0.46, 0.69, 6.2, 7.4, 8.2], "bonds_at_the_saddle": "C–C 2.00 Å", "log10_prefactor": 13.4}, {"step": "CHCHCHCHCH* → CHCHCCHCH* + H*", "rev-vdW-DF2": [-0.44, 0.43, 10.5, 11.0, 11.4], "r²SCAN+rVV10": [-0.53, 0.4, 10.7, 11.2, 11.6], "optB88-vdW": [-0.42, 0.48, 9.9, 10.5, 11.0], "RPBE": [-0.38, 0.49, 9.8, 10.5, 10.9], "bonds_at_the_saddle": "C–H 1.54 Å", "log10_prefactor": 14.8}, {"step": "CHCHCCHCH* → CHCHCCH* + CH*", "rev-vdW-DF2": [-0.7, 0.56, 7.8, 8.7, 9.4], "r²SCAN+rVV10": [-0.83, 0.51, 8.3, 9.2, 9.8], "optB88-vdW": [-0.64, 0.67, 6.5, 7.7, 8.6], "RPBE": [-0.72, 0.61, 7.2, 8.2, 9.0], "bonds_at_the_saddle": "C–C 1.90 Å", "log10_prefactor": 13.6}, {"step": "MoN* → Mo* + N*", "rev-vdW-DF2": [0.04, 0.52, 7.6, 8.5, 9.2], "r²SCAN+rVV10": [0.01, 0.5, 7.8, 8.7, 9.4], "optB88-vdW": [0.0, 0.49, 7.9, 8.8, 9.4], "RPBE": [-0.03, 0.49, 7.9, 8.8, 9.4], "bonds_at_the_saddle": "Mo–N 2.98 Å", "log10_prefactor": 13.1}, {"step": "CO* → C* + O*", "times": "1/2", "rev-vdW-DF2": [-1.73, 0.83, 3.9, 5.4, 6.4], "r²SCAN+rVV10": [-1.88, 0.9, 3.1, 4.7, 5.8], "optB88-vdW": [-1.71, 0.82, 4.0, 5.4, 6.4], "RPBE": [-1.4, 1.03, 1.8, 3.6, 4.9], "bonds_at_the_saddle": "C–O 1.88 Å", "log10_prefactor": 12.7}, {"step": "CO* + O* → CO2*", "times": "3/2", "rev-vdW-DF2": [1.47, 1.74, -5.9, -2.7, -0.4], "r²SCAN+rVV10": [1.56, 1.86, -7.2, -3.8, -1.3], "optB88-vdW": [1.51, 1.76, -6.1, -2.8, -0.5], "RPBE": [1.58, 1.77, -6.2, -2.9, -0.6], "bonds_at_the_saddle": "C–O 1.66 Å", "log10_prefactor": 12.6}, {"step": "CO2* → CO2(g)", "times": "3/2", "rev-vdW-DF2": [1.55, 1.55, 0.1, 3.0, 5.0], "r²SCAN+rVV10": [1.77, 1.77, -2.2, 1.0, 3.3], "optB88-vdW": [1.54, 1.54, 0.2, 3.1, 5.1], "RPBE": [0.58, 0.58, 10.5, 11.6, 12.3], "log10_prefactor": 16.7}, {"step": "CH* → C* + H*", "rev-vdW-DF2": [-0.01, 1.11, 2.3, 4.2, 5.5], "r²SCAN+rVV10": [-0.03, 1.18, 1.5, 3.5, 4.9], "optB88-vdW": [0.04, 1.17, 1.6, 3.6, 5.0], "RPBE": [0.16, 1.24, 0.9, 3.0, 4.5], "bonds_at_the_saddle": "C–H 1.53 Å", "log10_prefactor": 13.9}, {"step": "2 C* → C2*", "times": "3/4", "rev-vdW-DF2": [-0.13, 1.65, -4.3, -1.3, 0.9], "r²SCAN+rVV10": [-0.1, 1.72, -5.0, -1.9, 0.4], "optB88-vdW": [-0.21, 1.57, -3.5, -0.6, 1.4], "RPBE": [-0.35, 1.39, -1.5, 1.1, 2.8], "bonds_at_the_saddle": "C–C 2.06 Å", "log10_prefactor": 13.2}, {"step": "C2* + H* → CHC*", "times": "3/4", "rev-vdW-DF2": [0.15, 1.15, 1.3, 3.4, 4.9], "r²SCAN+rVV10": [0.21, 1.24, 0.4, 2.6, 4.2], "optB88-vdW": [0.14, 1.19, 0.9, 3.0, 4.6], "RPBE": [0.1, 1.15, 1.3, 3.4, 4.9], "bonds_at_the_saddle": "C–H 1.39 Å", "log10_prefactor": 13.5}, {"step": "CHC* + H* → C2H2*", "times": "3/8", "rev-vdW-DF2": [0.03, 1.1, 2.0, 4.1, 5.5], "r²SCAN+rVV10": [0.08, 1.2, 1.0, 3.2, 4.8], "optB88-vdW": [0.01, 1.11, 1.9, 4.0, 5.4], "RPBE": [-0.01, 1.1, 2.0, 4.1, 5.5], "bonds_at_the_saddle": "C–H 1.69 Å", "log10_prefactor": 13.8}, {"step": "C2H2* + CHC* → CHCHCCH*", "times": "3/8", "rev-vdW-DF2": [0.95, 1.36, -1.6, 1.0, 2.7], "r²SCAN+rVV10": [1.09, 1.49, -2.9, -0.2, 1.8], "optB88-vdW": [0.95, 1.41, -2.1, 0.6, 2.4], "RPBE": [0.97, 1.42, -2.3, 0.4, 2.3], "bonds_at_the_saddle": "C–C 1.85 Å", "log10_prefactor": 12.9}, {"step": "CHCHCCH* + H* → CH2CHCCH*", "times": "11/8", "rev-vdW-DF2": [0.33, 0.84, 4.4, 6.0, 7.1], "r²SCAN+rVV10": [0.38, 0.91, 3.6, 5.3, 6.5], "optB88-vdW": [0.33, 0.87, 4.1, 5.7, 6.8], "RPBE": [0.28, 0.83, 4.5, 6.0, 7.1], "bonds_at_the_saddle": "C–H 1.61 Å", "log10_prefactor": 13.3}, {"step": "CH2CHCCH* → CH2CHCCH(g)", "times": "11/8", "rev-vdW-DF2": [4.9, 4.9, -33.1, -23.9, -17.5], "r²SCAN+rVV10": [5.35, 5.35, -37.8, -27.9, -20.9], "optB88-vdW": [4.64, 4.64, -30.2, -21.5, -15.5], "RPBE": [3.61, 3.61, -19.2, -12.5, -7.8], "log10_prefactor": 19.2}, {"step": "Mo* → Mo(s)", "reaction_energy_eV": {"rev-vdW-DF2": -1.12, "r²SCAN+rVV10": -1.18, "optB88-vdW": -1.03, "RPBE": -0.99}}]}, {"dose": "(CH3)3CNH2", "sum": "1/6 (CH3)3CNH2(g) + N* → 1/6 CH3C(CH2)CH3(g) + 7/12 N2(g) + 1/2 H*", "steps": [{"step": "(CH3)3CNH2(g) → (CH3)3CNH2*", "times": "1/6", "rev-vdW-DF2": [-1.34, 0.0, 5.0, 4.9, 4.9], "r²SCAN+rVV10": [-1.49, 0.0, 5.0, 4.9, 4.9], "optB88-vdW": [-1.4, 0.0, 5.0, 4.9, 4.9], "RPBE": [-0.36, 0.0, 4.2, 3.8, 3.5]}, {"step": "(CH3)3CNH2* → (CH3)3CNH* + H*", "times": "1/6", "rev-vdW-DF2": [-0.88, 0.67, 7.3, 8.3, 8.9], "r²SCAN+rVV10": [-0.97, 0.68, 7.2, 8.2, 8.9], "optB88-vdW": [-0.83, 0.75, 6.5, 7.6, 8.4], "RPBE": [-0.57, 0.92, 4.7, 6.1, 7.1], "bonds_at_the_saddle": "N–H 1.34 Å", "log10_prefactor": 14.2}, {"step": "(CH3)3CNH* → (CH3)3CN* + H*", "times": "1/6", "rev-vdW-DF2": [-1.12, 0.32, 11.5, 11.9, 12.1], "r²SCAN+rVV10": [-1.22, 0.32, 11.5, 11.9, 12.1], "optB88-vdW": [-1.13, 0.36, 11.1, 11.5, 11.8], "RPBE": [-1.04, 0.35, 11.2, 11.6, 11.9], "bonds_at_the_saddle": "N–H 1.27 Å", "log10_prefactor": 14.6}, {"step": "(CH3)3CN* → CH3C(CH2)(CH3)N* + H*", "times": "1/6", "rev-vdW-DF2": [-0.26, 0.86, 5.0, 6.4, 7.3], "r²SCAN+rVV10": [-0.32, 0.9, 4.6, 6.0, 7.0], "optB88-vdW": [-0.15, 0.95, 4.1, 5.6, 6.7], "RPBE": [-0.01, 1.01, 3.5, 5.1, 6.2], "bonds_at_the_saddle": "C–H 1.56 Å", "log10_prefactor": 14.0}, {"step": "CH3C(CH2)(CH3)N* → CH3C(CH2)CH3* + N*", "times": "1/6", "rev-vdW-DF2": [-0.36, 0.66, 6.8, 8.0, 8.8], "r²SCAN+rVV10": [-0.44, 0.67, 6.7, 7.9, 8.7], "optB88-vdW": [-0.36, 0.67, 6.8, 7.9, 8.8], "RPBE": [-0.37, 0.68, 6.7, 7.8, 8.7], "bonds_at_the_saddle": "C–N 2.00 Å", "log10_prefactor": 13.8}, {"step": "CH3C(CH2)CH3* → CH3C(CH2)CH3(g)", "times": "1/6", "rev-vdW-DF2": [1.6, 1.6, 0.5, 3.5, 5.5], "r²SCAN+rVV10": [1.81, 1.81, -1.8, 1.6, 3.9], "optB88-vdW": [1.51, 1.51, 1.4, 4.2, 6.2], "RPBE": [0.38, 0.38, 13.0, 13.1, 13.1], "log10_prefactor": 17.5}, {"step": "2 N* → N2*", "times": "7/12", "rev-vdW-DF2": [1.97, 2.59, -13.7, -8.9, -5.6], "r²SCAN+rVV10": [2.1, 2.78, -15.8, -10.7, -7.0], "optB88-vdW": [2.07, 2.63, -14.1, -9.3, -5.8], "RPBE": [2.01, 2.6, -13.8, -9.0, -5.6], "bonds_at_the_saddle": "N–N 1.82 Å", "log10_prefactor": 13.8}, {"step": "N2* → N2(g)", "times": "7/12", "rev-vdW-DF2": [1.61, 1.61, -0.6, 2.4, 4.4], "r²SCAN+rVV10": [1.8, 1.8, -2.6, 0.7, 3.0], "optB88-vdW": [1.5, 1.5, 0.6, 3.3, 5.2], "RPBE": [0.78, 0.78, 8.3, 9.7, 10.6], "log10_prefactor": 16.5}]}]}, "competing_reactions": {"fastest_steps_of_each_reactant_and_ligand": {"MoCp(CO)2(NO)*": [{"step": "MoCp(CO)2(NO)* → MoCpN(CO)2* + O*, with no saddle by assumption", "values": "as above"}, {"step": "MoCp(CO)2(NO)* → MoCp(CO)(NO)* + CO*", "rev-vdW-DF2": [-0.04, 0.55, 7.5, 8.5, 9.2], "r²SCAN+rVV10": [-0.13, 0.54, 7.6, 8.6, 9.3], "optB88-vdW": [-0.08, 0.53, 7.6, 8.6, 9.3], "RPBE": [-0.17, 0.59, 7.0, 8.1, 8.9], "bonds_at_the_saddle": "Mo–C 2.58 Å", "log10_prefactor": 13.3}, {"step": "MoCp(CO)2(NO)* → MoCp(CO)2* + NO*", "rev-vdW-DF2": [-0.37, 0.52, 7.4, 8.3, 9.0], "r²SCAN+rVV10": [-0.49, 0.51, 7.4, 8.4, 9.0], "optB88-vdW": [-0.37, 0.53, 7.2, 8.2, 8.9], "RPBE": [-0.38, 0.55, 7.0, 8.0, 8.7], "bonds_at_the_saddle": "Mo–O 2.92 Å", "log10_prefactor": 12.8}, {"step": "MoCp(CO)2(NO)* → MoCp(CO)2(NO)(g)", "rev-vdW-DF2": [6.14, 6.14, -44.8, -33.3, -25.3], "r²SCAN+rVV10": [6.77, 6.77, -51.5, -38.9, -30.0], "optB88-vdW": [5.96, 5.96, -42.8, -31.7, -23.9], "RPBE": [3.51, 3.51, -16.7, -10.2, -5.6], "log10_prefactor": 20.7}], "(CH3)3CNH2*": [{"step": "(CH3)3CNH2* → (CH3)3CNH* + H*", "values": "as above"}, {"step": "(CH3)3CNH2* → CH3C(CH2)(CH3)NH2* + H*", "rev-vdW-DF2": [-0.56, 0.64, 6.9, 7.8, 8.5], "r²SCAN+rVV10": [-0.65, 0.66, 6.7, 7.7, 8.3], "optB88-vdW": [-0.47, 0.72, 6.0, 7.1, 7.9], "RPBE": [-0.25, 0.87, 4.5, 5.8, 6.8], "bonds_at_the_saddle": "C–H 1.54 Å", "log10_prefactor": 13.4}, {"step": "(CH3)3CNH2* → (CH3)3CNH2(g)", "rev-vdW-DF2": [1.34, 1.34, 3.3, 5.6, 7.2], "r²SCAN+rVV10": [1.49, 1.49, 1.7, 4.3, 6.1], "optB88-vdW": [1.4, 1.4, 2.7, 5.1, 6.8], "RPBE": [0.36, 0.36, 13.0, 13.1, 13.1], "log10_prefactor": 17.4}], "(Cp)*": [{"step": "(Cp)* → CHCHCHCHCH*", "values": "as above"}, {"step": "(Cp)* → cyclo[CCHCHCHCH]* + H*", "rev-vdW-DF2": [-0.31, 0.75, 6.2, 7.3, 8.2], "r²SCAN+rVV10": [-0.41, 0.75, 6.2, 7.4, 8.2], "optB88-vdW": [-0.29, 0.8, 5.7, 6.9, 7.8], "RPBE": [-0.27, 0.78, 5.9, 7.1, 8.0], "bonds_at_the_saddle": "C–H 1.51 Å", "log10_prefactor": 14.0}], "CO*": [{"step": "CO* → C* + O*", "values": "as above"}, {"step": "CO* → CO(g)", "rev-vdW-DF2": [1.97, 1.97, -4.7, -1.1, 1.4], "r²SCAN+rVV10": [2.17, 2.17, -6.7, -2.8, -0.1], "optB88-vdW": [1.91, 1.91, -4.0, -0.5, 1.8], "RPBE": [1.45, 1.45, 0.9, 3.5, 5.3], "log10_prefactor": 16.2}], "NO*": [{"step": "NO* → N* + O*", "note": "Its lowest proposed path had no saddle. Any further barrier is the height of a pose on that path over the lowest one.", "rev-vdW-DF2": [-3.16, 0.0, 13.0, 13.1, 13.1], "r²SCAN+rVV10": [-3.37, 0.0, 13.0, 13.1, 13.1], "optB88-vdW": [-3.22, 0.0, 13.0, 13.1, 13.1], "RPBE": [-3.12, 0.0, 13.0, 13.1, 13.1], "log10_prefactor": 13.1}, {"step": "NO* → NO(g)", "rev-vdW-DF2": [3.82, 3.82, -23.5, -16.5, -11.5], "r²SCAN+rVV10": [3.96, 3.96, -24.9, -17.7, -12.6], "optB88-vdW": [3.8, 3.8, -23.2, -16.2, -11.4], "RPBE": [2.97, 2.97, -14.3, -8.9, -5.1], "log10_prefactor": 17.2}]}, "the_precursor_alone": {"about": "One dose and purge of the precursor on the clean face at 400 °C, in rev-vdW-DF2's simulation.", "gases_given_off_less_taken_up_per_nm2": {"MoCp(CO)2(NO)(g)": -2.1, "CO(g)": 1.9, "H2(g)": 0.34, "N2(g)": 0.014, "HCN(g)": 0.0063}, "left_on_each_nm2": {"O*": 2.4, "MoCpN(CO)*": 1.9, "C2*": 0.4, "C*": 0.21, "N*": 0.11}, "one_of_its_routes": "MoCp(CO)2(NO)(g) → MoCpN(CO)* + CO(g) + O*", "steps": [{"step": "MoCp(CO)2(NO)(g) → MoCp(CO)2(NO)*", "values": "as above"}, {"step": "MoCp(CO)2(NO)* → MoCpN(CO)2* + O*, with no saddle by assumption", "values": "as above"}, {"step": "MoCpN(CO)2* → MoCpN(CO)* + CO*", "values": "as above"}, {"step": "CO* → CO(g)", "values": "as above"}]}, "by_thermodynamics": {"about": "Each reactant's most favourable overall reaction by itself or with the film, whatever its rate, among the calculated solids and this network's gases, by rev-vdW-DF2's free energy at 300 °C.", "MoCp(CO)2(NO)": {"reaction": "33/2 Mo(s) + MoCp(CO)2(NO)(g) → 7 Mo2C(s) + Mo2N(s) + 3/2 MoO2(s) + 5/2 H2(g)", "electronic energy, and free energy at 200, 300 and 400 °C with each gas at 1 bar, in eV": {"rev-vdW-DF2": [-10.91, -11.78, -11.79, -11.84], "r²SCAN+rVV10": [-10.81, -11.68, -11.7, -11.74], "optB88-vdW": [-10.86, -11.73, -11.75, -11.79], "RPBE": [-6.62, -7.49, -7.5, -7.54]}, "agreement": "The functionals agree on the sign at 300 °C, where they differ by up to 4.29 eV, or 40% of its mean size."}, "(CH3)3CNH2": {"reaction": "10 Mo(s) + (CH3)3CNH2(g) → 4 Mo2C(s) + Mo2N(s) + 11/2 H2(g)", "electronic energy, and free energy at 200, 300 and 400 °C with each gas at 1 bar, in eV": {"rev-vdW-DF2": [-1.01, -4.74, -5.25, -5.78], "r²SCAN+rVV10": [-0.18, -3.91, -4.42, -4.95], "optB88-vdW": [-0.9, -4.63, -5.13, -5.66], "RPBE": [0.59, -3.14, -3.65, -4.18]}, "agreement": "The functionals agree on the sign at 300 °C, where they differ by up to 1.60 eV, or 35% of its mean size."}}, "decomposition_in_the_gas": {"method": "Single points in Gaussian bases in our DFT code, on PBE0-D3(BJ) structures, for the single steps that a search with the learned potential OrbMol-v2 found likeliest. Saddles have transition-state theory's rates, and bonds that break without one a ceiling, from rejoining at every collision. The rates are for 10 Pa of the vapour in 100 Pa of N2, and are forward ones alone, so less is lost where the products rejoin. Surfaces, chains and routes of several steps aren't counted, and can be far faster. Against 5 measured rates of silanes' and aluminium alkyls' eliminations at high pressure, the rates were off by a mean factor of 18.1 in ωB97M-V, 19.8 in PBE0-D3(BJ) and 86.0 in r²SCAN-D4. As free-energy barriers, in ωB97M-V, 8 differences between them of over 0.2 eV (0.68 on average) were 29% off, and 100% had the right sign. So ωB97M-V missed our pass mark (tenfold, with differences under 50% off and 85% right in sign). No transition metal's rate was checked, nor the slowing at low pressure. These rates aren't in the simulation.", "MoCp(CO)2(NO)": {"fastest_at_400_°C": "MoCp(CO)2(NO) → MoCp(CO)(NO) + CO", "log10 of a ceiling on the calculated channels' forward rate per second at 200, 300 and 400 °C": {"ωB97M-V": [-3.8, 0.0, 2.7], "PBE0-D3(BJ)": [-7.1, -2.7, 0.4], "r²SCAN-D4": [-8.1, -3.5, -0.3], "ωB97M(2)": [-5.1, -1.0, 1.8], "CCSD(T)": [-4.5, -0.5, 2.2]}}, "(CH3)3CNH2": {"fastest_at_400_°C": "(CH3)3CNH2 → CH3C(CH3)NH2 + CH3", "log10 of a ceiling on the calculated channels' forward rate per second at 200, 300 and 400 °C": {"ωB97M-V": [-17.9, -11.6, -7.0], "PBE0-D3(BJ)": [-16.1, -9.9, -5.6], "r²SCAN-D4": [-13.8, -7.9, -3.9], "ωB97M(2)": [-18.6, -12.3, -7.6], "CCSD(T)": [-18.3, -11.8, -7.1]}}}}, "simulated_growth": {"about": "Simulated every 25 °C. Growth is the metal's atoms a nm² in the last cycle, and counts from 0.15. It's unlimited, as in chemical vapour deposition, if it's over 30 or if a dose of the precursor by itself still deposits over a quarter as much after 200 to 1,900 s of it, on the shared steps, which lack any traps or routes that this cycle's add. That deposit may then still be changing, by tenfold or more. What one reactant deposits otherwise is named at about that share, and etching is a net loss of the metal. Such rates assume an endless supply of gas. Self-limited growth needn't be saturated, since the cycle may clear the residues that stop a reactant by itself. A window is where growth is self-limited, the metal's share of the deposit is within 9 at.% of the film's, the precursor doesn't go on depositing with its residues, and no foreign solid is named. One is named only if it's favoured at the end of every dose (in unlimited growth, of the precursor's), among the elements and the incomplete set of compounds, nearly all binary, that were calculated. The face also has to hold over one atom a nm² of each of its foreign elements, even if only in whole ligands, so a solid may be favoured within a window too. Of several, the one that gains most for each of its atoms is named, though another may be more stable. All four functionals put every checked deposition from a halide, a carbonyl or RuO4 too far uphill, by about half of its enthalpy's mean size, so a lack of growth, or etching, may be false even where they agree.", "doubt": "The precursor's carbon has no sink in the model's main runs, so any that stays shuts the face, and limits the growth by assumption. A lack of deposition by the precursor alone, or a window's upper end, is therefore no sign that it's stable. In the other limit, if its carbon can also become graphite with no barrier, which may be too easy, the precursor alone first goes on depositing at 575 °C in rev-vdW-DF2. Only bare C atoms and chains become graphite, so any other fragments can jam the face, and delay that by over 100 K.", "rev-vdW-DF2": {"outcomes": {"50 to 650 °C": "no growth of Mo, with solid C favoured"}, "°C": [100, 150, 200, 250, 300, 350, 400], "Mo in a cycle": [0, 0, 0, 0, 0, 0, 0], "Mo from the precursor alone, with no sink for its carbon": [0, 0, 0, 0, 0, 0, 0], "Mo from the precursor alone, if its residues can form solids, and its carbon graphite, with no barrier": [0, 0, 0, 0, 0, 0, 0], "C left in broken ligands by its first dose": [0, 0, 0, 0, 0.03, 0.19, 1.0], "at_400_°C_where_the_cycles_give_no_growth": {"left_on_each_nm2": {"C2*": 6.3, "N*": 3.4, "C*": 0.83, "MoCpN(CO)*": 0.14}, "most_limiting_step": "The face is still slowly filling with C and N, of which the doses remove less than they bring."}}, "r²SCAN+rVV10": {"outcomes": {"50 to 650 °C": "no growth of Mo, with solid C favoured"}, "°C": [100, 150, 200, 250, 300, 350, 400], "Mo in a cycle": [0, 0, 0, 0, 0, 0, 0], "Mo from the precursor alone, with no sink for its carbon": [0, 0, 0, 0, 0, 0, 0], "Mo from the precursor alone, if its residues can form solids, and its carbon graphite, with no barrier": [0, 0, 0, 0, 0, 0, 0], "C left in broken ligands by its first dose": [0, 0, 0, 0, 0.0051, 0.04, 0.24], "at_400_°C_where_the_cycles_give_no_growth": {"left_on_each_nm2": {"O*": 2.2, "MoCpN(CO)*": 2.2, "C2*": 0.09}, "most_limiting_step": "The face is still slowly filling with C and N, of which the doses remove less than they bring."}}, "optB88-vdW": {"outcomes": {"50 to 650 °C": "no growth of Mo, with solid C favoured"}, "°C": [100, 150, 200, 250, 300, 350, 400], "Mo in a cycle": [0, 0, 0, 0, 0, 0, 0], "Mo from the precursor alone, with no sink for its carbon": [0, 0, 0, 0, 0, 0, 0], "Mo from the precursor alone, if its residues can form solids, and its carbon graphite, with no barrier": [0, 0, 0, 0, 0, 0, 0], "C left in broken ligands by its first dose": [0, 0, 0, 0, 0.039, 0.21, 0.89], "at_400_°C_where_the_cycles_give_no_growth": {"left_on_each_nm2": {"C2*": 6.4, "N*": 3.5, "C*": 1.0, "MoCpN(CO)*": 0.096}, "most_limiting_step": "The face is still slowly filling with C and N, of which the doses remove less than they bring."}}, "RPBE": {"outcomes": {"50 to 75 °C": "no growth of Mo, with solid Mo2C favoured", "100 to 650 °C": "no growth of Mo, with solid C favoured"}, "°C": [100, 150, 200, 250, 300, 350, 400], "Mo in a cycle": [0, 0, 0, 0, 0, 0, 0], "Mo from the precursor alone, with no sink for its carbon": [0, 0, 0, 0, 0, 0, 0], "Mo from the precursor alone, if its residues can form solids, and its carbon graphite, with no barrier": [0, 0, 0, 0, 0, 0, 0], "still_changing_in_the_last_cycle": "400 °C", "C left in broken ligands by its first dose": [0, 0, 0, 0.0097, 0.096, 0.54, 2.1], "at_400_°C_where_the_cycles_give_no_growth": {"left_on_each_nm2": {"C2*": 6.7, "N*": 3.7, "C*": 0.55, "O*": 0.073}, "most_limiting_step": "The face is still slowly filling with C and N, of which the doses remove less than they bring."}}, "rev-vdW-DF2, if every adsorbate crowds every other": {"50 to 650 °C": "no growth of Mo, with solid C favoured"}}, "one_simulated_cycle": {"about": "Cycle 100 of rev-vdW-DF2's simulation at 400 °C, on each nm². Only the largest amounts are given.", "doses": [{"dose": "MoCp(CO)2(NO)", "gases_given_off_less_taken_up": {}, "left_after_its_purge": {"C2*": 6.3, "N*": 3.4, "C*": 0.83, "MoCpN(CO)*": 0.14}}, {"dose": "(CH3)3CNH2", "gases_given_off_less_taken_up": {}, "left_after_its_purge": {"C2*": 6.3, "N*": 3.4, "C*": 0.83, "MoCpN(CO)*": 0.14}}]}, "simulated_window_up_to_400_°C": {"rev-vdW-DF2": "none", "r²SCAN+rVV10": "none", "optB88-vdW": "none", "RPBE": "none", "agreement": "No functional has one.", "rev-vdW-DF2, if every adsorbate crowds every other": "none"}}